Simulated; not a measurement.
{"formula": "Rb2AgFeF6", "space_group": "Fm-3m", "property": "effective masses", "method": {"name": "r²SCAN+U without spin–orbit coupling or phonons, as the bare bands' conductivity masses, averaged over each edge's carriers at 300 K", "program": "The DFT code and BoltzTraP2 26.3.1"}, "notes": ["The distance to the next band is the least at one k-point, among the states within 0.1 eV of the edge.", "The masses are averaged over magnetic domains.", "The moments are held in their order, which a real crystal may have lost at 300 K. Another order, even of nearly the same energy, can halve or double a heavy mass.", "Values are capped at 50 mₑ. A heavier mass is only rough, and the interpolation's noise can make it far too light.", "These masses can depend strongly on the U, and with the same U two codes differed by a quarter in one of our tests. Real carriers in such a crystal may hop as small polarons, which are left out.", "The remaining notes are on the crystal's structure and ground state.", "In our tests on five chlorides and bromides, the gap in r²SCAN with a U was up to 1.5 eV too narrow. We have tested no fluoride, whose gap may be several eV too narrow.", "r²SCAN+U can choose the wrong magnetic order, or give one to a crystal that really has none."], "caution": "Some of these results are doubtful; see the notes after them.", "structure": {"cell": {"a": 8.665}, "sites": [["Rb", "8c", 0.25, 0.25, 0.25], ["Ag", "4a", 0, 0, 0], ["Fe", "4b", 0.5, 0.5, 0.5], ["F", "24e", 0.2759, 0, 0]], "relaxed_in": "r²SCAN+U (U = 2.5 eV on Fe)", "starting_structure": "a calculated one from the Alexandria database"}, "values": {"electron_mass_mₑ": "over 50", "electron_density_of_states_mass_mₑ": "over 50", "distance_to_the_next_conduction_band_of_its_spin_eV": 0.0, "hole_mass_mₑ": 1.7, "hole_density_of_states_mass_mₑ": 3.0, "effective_density_of_valence_states_at_300_K_per_cm3": 1.3e+20, "distance_to_the_next_valence_band_of_its_spin_eV": 0.23}, "ground_state": {"method": "r²SCAN+U", "program": "dft", "energy_above_hull_meV_per_atom": 0, "magnetic_order": "antiferromagnetic"}, "notes_on_the_results": {"notes": ["Electrons: 200 mₑ in all directions. Their density-of-states mass, with all bands and valleys, is 53 mₑ. Two bands of one spin meet at the edge, to within 5 meV.", "The magnetic cell is twice as large as the crystal's primitive cell. That folds the bands, so the next band can be the same one, brought from another wavevector."], "on_the_method": {"known_error": "We have no test on magnets or on bands as narrow as its electrons', whose masses depend strongly on the functional and the U, and whose real carriers often hop as small polarons."}}, "run_times": {"this_property": ["r²SCAN+U single point with band energies, 6 runs (20 atoms, 108 k-points, spin-polarised): from 12 s (bands at 1 k-point) to 47 s (bands at 320 k-points) on 16 vCPUs (AMD EPYC), summing to 2.8 min.", "BoltzTraP2, band interpolation and Boltzmann transport (20 atoms, 14 bands, 179 irreducible k-points): 5 s on 4 vCPUs (AMD EPYC).", "Together these used 45 vCPU-minutes."]}}